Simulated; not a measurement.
{"formula": "ZnSnP2", "space_group": "P-4m2", "property": "surface energy and band edges", "of": {"face": "(1 0 1)", "terminations": ["ZnSn, with P at 0.74 Å beneath it as cut", "P, with P at 0.15 Å and ZnSn at 0.89 Å beneath it as cut"]}, "method": {"name": "r²SCAN on a slab", "program": "dft"}, "notes": ["The cut breaks 3.6 Sn–P (2.52 Å) and 3.6 Zn–P (2.38 Å) bonds per nm², for the two new faces together.", "The slab's two sides differ, so its energy and stress are their means, and any pair of numbers is in the order of the terminations.", "The slab is bare and stoichiometric. A learned potential (PET-OMat) chose its cut.", "The values leave out spin–orbit coupling."], "caution": "Some of these results are doubtful; see the notes after them.", "structure": {"cell": {"a": 4.004, "c": 5.634}, "sites": [["Zn", "1a", 0, 0, 0], ["Sn", "1c", 0.5, 0.5, 0.5], ["P", "2g", 0, 0.5, 0.2269]], "relaxed_in": "r²SCAN", "starting_structure": "a calculated one from the Alexandria database", "slab": {"atoms": 28, "thickness_A": 22.8, "surface_cell": {"a": 4.0, "b": 6.91, "gamma": 90.0}}}, "values": {"mean_surface_energy_J_per_m2": null, "ionisation_energy_eV": null, "electron_affinity_eV": null}, "ground_state": {"method": "r²SCAN", "program": "dft", "energy_above_hull_meV_per_atom": 0, "magnetic_order": "none"}, "notes_on_the_results": {"notes": ["As cut, the slab has an electric field inside, from a polar cut or from charge that passes between its sides, and it wasn't relaxed. Another termination of this face needn't have one. Such a field tilts a slab's levels, and makes its energy depend on its thickness. So its figures are unreliable, and none is given as a value.", "The remaining notes are on the crystal's structure and ground state.", "At its size, the gap in r²SCAN is typically 20 to 40% too narrow, by our tests, and can be under half the real one."], "on_the_method": {"known_error": "None applies, since it gives no value."}}, "run_times": {"this_property": ["The learned potential PET-OMat, first guess at the structure, which DFT may not use (4 atoms): 8 s on 4 vCPUs (Intel Xeon).", "The learned potential PET-OMat, screening and relaxations of candidate slabs, 4 runs (at most 128 atoms): from 31 s (1 face) to 3.4 min (12 faces) on 16 vCPUs (AMD EPYC), summing to 5.4 min.", "r²SCAN relaxation in a fixed cell, 9 runs (cell with vacuum): from 13 s (16 atoms, 24 k-points, 6 steps) to 48 s (64 atoms, 8 k-points, 4 steps) on 16 vCPUs (AMD EPYC), summing to 4.2 min.", "r²SCAN single point, 15 runs: from 7 s (8 atoms, 150 k-points) to 39 s (4 atoms, 2,240 k-points) on 4 vCPUs (AMD EPYC), summing to 5.5 min.", "r²SCAN single point, 12 runs (cell with vacuum): from 14 s (24 atoms, 35 k-points) to 86 s (32 atoms, 100 k-points) on 16 vCPUs (AMD EPYC), summing to 7.0 min.", "r²SCAN single point with band energies, 3 runs (cell with vacuum): from 26 s (32 atoms, 25 k-points, bands at 17 k-points) to 78 s (48 atoms, 20 k-points, bands at 29 k-points) on 16 vCPUs (AMD EPYC), summing to 3.0 min.", "r²SCAN single point with band energies (4 atoms, 245 k-points, bands at 1 k-point): 6 s on 4 vCPUs (AMD EPYC).", "HSE06 single point with band energies (4 atoms, 245 k-points, bands at 2 k-points): 12 s on 16 vCPUs (AMD EPYC).", "HSE06 single point, 4 runs (cell with vacuum): from 24 s (24 atoms, 9 k-points) to 2.1 min (48 atoms, 6 k-points) on 16 vCPUs (AMD EPYC), summing to 4.2 min.", "Together these used 6.8 vCPU-hours.", "These runs were for 6 cuts of its faces together."]}}